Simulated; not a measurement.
{"formula": "TiGeSb", "space_group": "P4/nmm", "property": "phonon-limited electrical resistivity", "method": {"name": "Harmonic phonons and their coupling to the electrons by linear response in r²SCAN, without spin–orbit coupling, and then the Boltzmann equation, whose result our own script scales to the converged plasma energy", "program": "dft", "known_error": "In our tests it gave 0.35 to 1.6 times the measured resistivities of 37 compounds, and typically 0.85 times."}, "notes": ["The mesh of phonons stands for a supercell 11 Å wide. The electrons' smearing of 0.4 eV, with which the phonons were calculated, can hide a weak charge-density wave. For the sums over the Fermi surface, the phonons and their coupling were interpolated onto a much denser mesh.", "The resistivity that is given without an axis is the inverse of the conductivity's mean over directions, the mean free path is a mean too, and the plasma energy a root mean square.", "In our tests on 20 superconductors, λ in r²SCAN was typically 1.5 times the value inferred from experiment."], "caution": "Some of these results are doubtful; see the notes after them.", "structure": {"origin_choice": 2, "cell": {"a": 3.7, "c": 8.246}, "sites": [["Ti", "2c", 0.25, 0.25, 0.247], ["Ge", "2a", 0.75, 0.25, 0], ["Sb", "2c", 0.25, 0.25, 0.6161]], "relaxed_in": "r²SCAN", "starting_structure": "a measured one from the Crystallography Open Database"}, "values": {"resistivity_300K_microohm_cm": 25, "resistivity_by_axis_300K_microohm_cm": {"a": 19, "c": 72}, "resistivity_rise_300K_percent_per_K": 0.38, "resistivity_77K_microohm_cm": 3.2, "resistivity_of_8nm_wire_along_best_of_three_axes_300K_microohm_cm": 38, "current_weighted_mean_free_path_300K_nm": 7.4, "drude_lifetime_300K_fs": 12, "electronic_thermal_conductivity_by_wiedemann_franz_300K_W_per_m_K": 29, "plasma_energy_eV": 4.1, "plasma_energy_by_axis_eV": {"a": 4.7, "c": 2.3}, "root_mean_square_fermi_speed_1e6_m_per_s": 0.54, "states_of_both_spins_at_fermi_level_per_eV_per_atom": 0.41, "electron_phonon_coupling_lambda": 0.34, "transport_electron_phonon_coupling": 0.37, "phonon_energy_below_which_half_of_the_transport_coupling_lies_meV": 24, "phonon_energy_below_which_half_of_the_resistivity_at_77K_lies_meV": 15}, "ground_state": {"method": "r²SCAN", "program": "dft", "energy_above_hull_meV_per_atom": 0, "magnetic_order": "none"}, "notes_on_the_results": {"notes": ["In μΩ cm, the resistivity is 1207 times the transport coupling, λ_tr, over the square of the plasma energy in eV, times 0.94 for how fully 300 K excites the phonons, and times 0.99 for the rest: the current favours the states that scatter least, and the bands change within kT of the Fermi level. The rise with temperature and the value at 77 K are by Ziman's formula, which at 77 K lay 10 to 80% above the full Boltzmann equation in our tests.", "The wire is a square one along a, the best of three directions at right angles, whose walls scatter every electron diffusely. Wires in other directions may differ: in our two tests on cubic metals, they gave up to 7% more in NiAl, and about twice as much in ReO₃.", "The mean free path isn't scaled to the converged plasma energy, and its convergence with the mesh for the Fermi surface wasn't checked. With an eighth of the points on the mesh for the Fermi surface, the resistivity comes out 1% lower, and the wire's differs by 1%. The full mesh's density of states is within 3% of the converged one. The phonons' own mesh wasn't refined. At q = (0.5, 0, 0), q = (0.5, 0, 0.5), q = (0.5, 0.5, 0) and q = (0.5, 0.5, 0.5) in the reciprocal axes of the cell that is given, where a distortion would double the primitive cell, the phonons are merely interpolated, so an instability there could be missed."]}, "run_times": {"this_property": ["r²SCAN single point, 2 runs (6 atoms): 4 s (72 k-points) and 17 s (768 k-points) on 4 vCPUs (Intel Xeon).", "r²SCAN relaxation (6 atoms, 300 k-points, 3 steps): 12 s on 4 vCPUs (Intel Xeon).", "r²SCAN DFPT electron–phonon coupling with its ground state, Boltzmann resistivity and Eliashberg equations (6 atoms, 486 k-points, 18-point q-mesh, 9,216-point fine k- and q-mesh): 16 min on 60 vCPUs (Intel Xeon).", "Together these used 16 vCPU-hours."]}}